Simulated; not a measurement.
{"formula": "BaZn2O3", "space_group": "Immm", "property": "point defect", "of": {"defect": "Ba vacancy"}, "method": {"name": "r²SCAN supercell at one k-point, searched from several starting structures in PBEsol, corrected for its size, and set against HSE06's band edges", "program": "VASP 6.6.1, with our DFT code for the band edges and the permittivity, and pydefect 0.10.1 for the correction", "known_error": "This sort of defect wasn't checked systematically, but donors' levels deeper than 0.1 eV were 0.4 eV from measured ones on average, and anion vacancies' 0.6 eV; formation energies were 0.5 eV off for Schottky and Frenkel pairs, nearly all in halides, and a like calculation of neutral oxygen vacancies was 0.8 eV off."}, "notes": ["Charges from +2 to −2 were calculated, in a supercell of 54 atoms whose images lie 9.9 Å apart. There, at one mean-value k-point, away from Γ, VASP relaxed 18 defect structures with PBEsol, and then, with r²SCAN, the best at each charge that the defect held. A relaxation stops, often at its first step in the second functional, once it is predicted to gain under 4 meV more in the first or 8 meV in the second, and that gain is counted. One that runs out of steps may have up to 50 meV left. The size correction (after Kumagai and Oba) uses a static permittivity of 16 to 39 by axis.", "At a charge of 0 or above, the vacancy's holes can bond the anions around it in many ways. So further starting structures brought those anions together, or moved one towards the empty site. The most promising new structures, if any, were also relaxed in r²SCAN, and count where it finds them clearly lower. A still lower one isn't ruled out.", "The remaining notes are on the crystal's structure and ground state.", "The gap of an oxide of Zn, Cd, In or tetravalent Sn in r²SCAN is often half the real one."], "caution": "Some of these results are doubtful; see the notes after them.", "values": {"host_band_gap_eV": 3.15, "stable_charges": null, "transition_levels": [{"charges": "-1/-2", "above_valence_band_eV": null, "below_conduction_band_eV": null}], "formation_energy_with_fermi_level_at_valence_band_top_eV": {"0": 3.44, "-1": null, "-2": 3.74}, "formation_energy_with_fermi_level_in_mid_gap_eV": 0.59, "growth_for_these_energies": {"favours_the_defect": "most", "chemical_potentials_from_elements_at_0_K_eV": {"Ba": -4.68}, "in_equilibrium_with": ["the phases into which the crystal would decompose, in its place", "O₂ gas at 1000 K and 1 bar", "solid ZnO from the Materials Project", "solid BaZnO₂ from the Materials Project"]}, "opposite_growth": {"chemical_potentials_from_elements_at_0_K_eV": {"Ba": -2.54}, "in_equilibrium_with": ["the phases into which the crystal would decompose, in its place", "solid ZnO from the Materials Project", "solid BaZnO₂ from the Materials Project", "solid BaZn₁₃ from the Materials Project"], "adds_to_formation_energy_eV": 2.14}}, "structure": {"cell": {"a": 3.531, "b": 4.31, "c": 10.47}, "sites": [["Ba", "2a", 0, 0, 0], ["Zn", "4i", 0, 0, 0.3111], ["O", "2c", 0.5, 0.5, 0], ["O", "4j", 0.5, 0, 0.2146]], "relaxed_in": "r²SCAN", "starting_structure": "a calculated one from the Alexandria database"}, "ground_state": {"method": "r²SCAN", "program": "our DFT code", "energy_above_hull_meV_per_atom": 23, "magnetic_order": "none"}, "notes_on_the_results": {"notes": ["Aligned by the mean electrostatic potential, HSE06's valence-band top lies 0.84 eV below r²SCAN's, and its conduction-band bottom 0.24 eV above r²SCAN's, whose gap is 2.07 eV with the supercell's settings. Unless it is said below, a deep level stays put while those edges move, so its depth changes by that edge's shift.", "The level (−1/−2) isn't settled: at a charge of −1, the search for a trapped hole found only one that has at most a quarter of its orbital on any one atom, and whose depth this method can't give. Such a carrier can still be a small polaron that one atom shares with its neighbours. By r²SCAN or r²SCAN+rVV10, with the self-interaction taken out, most that we examined had over two thirds of their orbital on seven atoms. Whatever that state's energy, the charges 0 and −2 cross 0.15 eV above the valence-band top and 3.00 eV below the conduction-band bottom. It isn't known whether the defect can turn positive.", "At a charge of −2, its 8 nearest O (at first 2.79 to 2.86 Å away) move about 0.1 Å outwards, and its 2 nearest Zn (at first 3.26 Å away) move about 0.1 Å inwards. At a charge of 0, one O atom nearby moves 2.3 Å, and then has 1 O at 1.50 Å.", "At a charge of +2 it or the atoms near it can rearrange, but the best such structure that was found misses being stable by 0.24 eV where it comes nearest: one O atom nearby moves 2.4 Å, and then has 1 O at 1.50 Å, while one other O atom moves 2.4 Å, and 4 atoms have between them formed 2 O–O bonds of 1.50 Å.", "These energies put the crystal 23 meV per atom above its competing phases of other formulas, which is within the functional's error, so it is taken as level with them, which narrows the chemical potentials' range or fixes them.", "These further numbers aren't settled. At a charge of −1 the search for a trapped hole found one that is bound by 0.39 eV, but only 23% of it lies on its leading atom. The distortion that traps the hole costs 0.77 eV, so that its light would peak at 1.99 eV.", "Whether a charge more positive than −1 is stable isn't known, since that turns on an energy that this method can't give.", "These numbers aren't settled, and are only for information. The charges that came out stable are 0 and −2. With the Fermi level at the valence-band top, the formation energy came out at 3.68 eV at a charge of +2, 6.12 eV at +1 and 3.64 eV or less at −1. A bound isn't a run's energy, but that of the next charge with a weakly bound carrier added. Counted from the valence-band top, the runs put the level (0/−2) at 0.15 eV.", "O₂ is taken as no richer than at 1000 K and 1 bar, and all else is at 0 K. With the Fermi level less than 1.28 eV below the conduction-band bottom its energy is below zero, so it would form until it had pushed the Fermi level back.", "Only the nearest neighbours are listed, so longer bonds may be left out. HSE06 often makes so wide a gap too narrow, by a few tenths of an eV or, in the widest, by over 2 eV, so levels may lie further from one edge or both than is given, and one just inside the true gap may be missed. The edges' error also passes into the formation energies of charged states, and of those with a shallow or localised carrier."]}, "run_times": {"this_property": ["Our DFT code, r²SCAN single point (6 atoms, 128 k-points): 3 s on 4 vCPUs (AMD EPYC 9R14).", "Our DFT code, HSE06 single point (6 atoms, 128 k-points): 16 s on 16 vCPUs (AMD EPYC).", "Our DFT code, r²SCAN single point with band energies (6 atoms, 243 k-points, bands at 4 k-points): 7 s on 4 vCPUs (Intel Xeon).", "Our DFT code, r²SCAN DFPT Γ-point phonons, permittivity and Born charges with their ground state (6 atoms, 200 k-points, further k-points of its own for the field's response): 15 s on 16 vCPUs (AMD EPYC).", "pydefect, finite-size charge corrections, 23 runs: 2 to 5 s each on 4 vCPUs, summing to 57 s.", "Its runs, timed or not, include those on the perfect crystal, and any on an element, but not those behind its hull of competing phases."]}}